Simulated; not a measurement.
{"formula": "AsSe2", "space_group": "C2", "property": "point defect", "of": {"defect": "Sb on Se's site", "site": ["Se", "4c", 0.0333, 0.2789, 0.932]}, "method": {"name": "r²SCAN+rVV10 supercell at one k-point, searched from several starting structures in PBEsol, corrected for its size, and set against HSE06's band edges", "program": "VASP 6.6.1, with our DFT code for the band edges and the permittivity, and pydefect 0.10.1 for the correction", "known_error": "Twenty-four acceptors' levels were 0.26 eV from measured ones on average, and mostly too deep; formation energies were 0.5 eV off for Schottky and Frenkel pairs, nearly all in halides, and a like calculation of neutral oxygen vacancies was 0.8 eV off."}, "notes": ["The remaining notes are on the crystal's structure and ground state.", "The gap in r²SCAN+rVV10 is typically 20 to 30% too narrow, by our tests."], "caution": "Some of these results are doubtful; see the notes after them.", "values": {"host_band_gap_eV": 1.77, "stable_charges": [1, 0, -1], "transition_levels": [{"charges": "+1/0", "above_valence_band_eV": 0.45, "below_conduction_band_eV": 1.32}, {"charges": "0/-1", "above_valence_band_eV": 0.69, "below_conduction_band_eV": 1.08}], "formation_energy_with_fermi_level_at_valence_band_top_eV": {"+1": 0.91, "0": 1.36, "-1": 2.04}, "formation_energy_with_fermi_level_in_mid_gap_eV": 1.16, "growth_for_these_energies": {"favours_the_defect": "most", "chemical_potentials_from_elements_at_0_K_eV": {"Sb": -0.73, "Se": 0.0}, "in_equilibrium_with": ["the phases into which the crystal would decompose, in its place", "solid As₂Se₃ from the Materials Project", "solid SbSe₂ (structure by analogy)"]}, "unpaired_electrons": {"+1": 0, "0": 1, "-1": 0}, "capture_of_a_carrier": {"charge_before": 0, "captures": "electron", "zero_phonon_line_eV": 1.08, "relaxation_energy_eV": 0.38, "mean_phonon_energy_meV": 15, "huang_rhys_factor": 25.6, "classical_barrier_to_nonradiative_capture_eV": 0.33, "emission_peak_if_radiative_eV": 0.7, "emission_width_at_300_K_eV": 0.33}}, "structure": {"cell": {"a": 15.449, "b": 4.167, "c": 11.925, "beta": 124.1}, "sites": [["As", "4c", 0.1322, 0, 0.4403], ["As", "4c", 0.1841, 0.9133, 0.059], ["Se", "4c", 0.0333, 0.2789, 0.932], ["Se", "4c", 0.0916, 0.3678, 0.5662], ["Se", "4c", 0.168, 0.7924, 0.8515], ["Se", "4c", 0.2039, 0.3793, 0.3512]], "relaxed_in": "r²SCAN+rVV10", "starting_structure": "a calculated one from the Alexandria database"}, "ground_state": {"method": "r²SCAN+rVV10", "program": "our DFT code", "energy_above_hull_meV_per_atom": 15, "magnetic_order": "none"}, "notes_on_the_results": {"notes": ["Charges from +1 to −1 were calculated, in a supercell of 48 atoms whose images lie 9.9 Å apart. There, at one mean-value k-point, away from Γ, VASP relaxed nine defect structures with PBEsol, and then, with r²SCAN+rVV10, the best at each charge that the defect held. A relaxation stops, often at its first step in the second functional, once it is predicted to gain under 4 meV more in the first or 8 meV in the second, and that gain is counted. One that runs out of steps may have up to 50 meV left. The size correction (after Kumagai and Oba) uses a static permittivity of 7.4 to 18.3 by axis. Of three sites it is on the one that is lowest at a charge of −1, by 0.07 and 0.26 eV in PBEsol. Its other charges were started only there, and on another site its levels may differ. Of the four sites that Se has, only three were calculated.", "Aligned by the mean electrostatic potential, HSE06's valence-band top lies 0.21 eV below r²SCAN+rVV10's, and its conduction-band bottom 0.29 eV above r²SCAN+rVV10's, whose gap is 1.27 eV with the supercell's settings. Unless it is said below, a deep level stays put while those edges move, so its depth changes by that edge's shift.", "At a charge of −1, it has 1 Se at 2.61 Å and 2 As at 2.68 to 2.81 Å, where Se had 1 Se at 2.36 Å and 1 As at 2.47 Å, and lies 0.3 Å off the site. At a charge of 0, with one unpaired electron and 44% of the atoms' spin on one Sb, it has 1 Se at 2.61 Å and 1 As at 2.69 Å, where Se had 1 Se at 2.36 Å and 1 As at 2.47 Å. At a charge of +1, it has 3 Se at 2.68 to 3.06 Å and 1 As at 2.70 Å, where Se had 1 Se at 2.36 Å and 1 As at 2.47 Å, and lies 0.7 Å off the site.", "These energies put the crystal 15 meV per atom above its competing phases of other formulas, which is within the functional's error, so it is taken as level with them, which narrows the chemical potentials' range or fixes them.", "At a charge of 0 the defect can capture an electron from the conduction-band bottom, which frees 1.08 eV. The atoms then move, by 5.4 amu^½ Å in mass-weighted distance, and give 0.38 eV to phonons, so the emission peaks at 0.70 eV. Of that relaxation, 0.08 eV is the correction for the cell's size, mostly for the ions' polarisation beyond it. The motion and its forces are only those within the cell. By the forces that set off that motion, the phonons' mean energy is 15 meV, and so the Huang–Rhys factor is 26. That makes the band 0.18 eV wide at half its height in the cold, and 0.33 eV at 300 K. The two states' parabolas cross 0.33 eV up, which is the classical barrier to capture without light. Any error in HSE06's gap passes into these energies. Stiff modes rule the phonons' mean energy, so the Huang–Rhys factor is a lower bound. In our tests in GaN, this method's emission peaks were 0.15 to 0.9 eV too low.", "The charge 0 is stable by only 0.12 eV, which is within this method's error, so it may not be stable at all. Only the nearest neighbours are listed, so longer bonds may be left out."]}, "run_times": {"this_property": ["Our DFT code, r²SCAN single point, 2 runs (12 atoms): 17 s (36 k-points) and 41 s (120 k-points) on 4 vCPUs (AMD EPYC).", "Our DFT code, r²SCAN single point with band energies (12 atoms, 36 k-points, bands at 84 k-points): 17 s on 16 vCPUs (AMD EPYC).", "Our DFT code, r²SCAN single point with band energies, 4 runs (12 atoms): from 14 s (36 k-points, bands at 15 k-points) to 25 s (81 k-points, bands at 4 k-points) on 4 vCPUs (AMD EPYC), summing to 78 s.", "Our DFT code, HSE06 single point with band energies (12 atoms, 54 k-points, bands at 6 k-points): 4.5 min on 16 vCPUs (AMD EPYC).", "Our DFT code, r²SCAN DFPT Γ-point phonons, permittivity and Born charges with their ground state (12 atoms, 80 k-points, further k-points of its own for the field's response): 1.8 min on 16 vCPUs (AMD EPYC).", "pydefect, finite-size charge corrections, 10 runs: 2 to 3 s each on 4 vCPUs (AMD EPYC), summing to 26 s.", "Its runs, timed or not, include those on the perfect crystal, and any on an element, but not those behind its hull of competing phases."]}}